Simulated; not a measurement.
{"material": "amorphous Al₀.₉Pr₀.₁O₁.₅ on 4H-SiC", "family": "amorphous insulators on GaN and silicon carbide", "design": {"channel": "4H-SiC", "host": "Al", "guest": "Pr", "share": 0.1, "nitrogen": 0}, "what": "one periodic stack of amorphous Al₀.₉Pr₀.₁O₁.₅ and 4H-SiC(0001), with two interfaces", "formula": "Al40Pr4C120H24O78Si120", "method": "Quenched from the melt with the learned potential PET-MAD, and partly relaxed in r²SCAN (our DFT code) with the channel's inner planes held. The barriers use this stack's line-up, HSE06 edges for the channel, and dielectric-dependent PBE0 edges for the vibrating glass. The channel is two mirrored halves, whose backs are capped with hydrogen and face each other across a gap.", "check_against_measurements": {"summary": "Barriers for holes were compared with 18 photoemission values from three groups, mostly of simple oxides on GaN. A change of insulator within one group's values was 0.63 eV off, against 1.03 eV for predicting no change, but among the metal oxides alone it was hardly better than predicting no change. Barriers for electrons failed the same check (1.6 eV off, no better than no change), and oxynitrides, the interface's own dipole and the other properties are unchecked.", "properties": {"barrier for holes": {"bar": "missed, with an error in a change of 0.63 eV, where 0.5 was allowed and predicting no change gives 1.03", "least_change_taken_as_resolved": "0.65 eV"}}, "failed": {"barrier for electrons": "an error in a change of 1.63 eV, against a bar of 0.50 and 1.60 for predicting no change"}}, "known_limit": "Against 12 measured cases on GaN and SiC, ten of this method's conduction edges were within about 0.8 eV, as often high as low. MgO's was about 3 eV too low, and that of an oxide of Al and Ti 1.5 eV too high. So a change in the barrier for electrons between insulators was no better than predicting none. Where our DFT code holds a lanthanide's 4f shell in the core, it uses pslibrary's PAW files with an added f projector. That projector was set by agreement with VASP, so a repeat in VASP isn't wholly independent.", "caveats": ["The learned potential treated Pr as La. DFT has Pr with its 4f shell in the core, so the edges leave out any 4f levels.", "By our own rule, a cell is partly crystallised if its cations' strongest Bragg peak is over half a perfect crystal's. Glassy ones have 0.15 to 0.4 of it, and some lie between.", "The hybrid's gaps of these glasses can miss those of real films by about 2 eV either way. Silica's is 9.9 eV against a measured 8.9 (Afanas'ev and Stesmans, 2000), and MgO's barriers on GaN are 2.3 eV for holes and 0.1 for electrons, against a measured 1.2 and 2.8 (Supardan and colleagues, 2019)."], "against_photoemission": "This very pair wasn't compared. In the check's Al₂O₃ on 4H-SiC, the insulator's conduction edge over the channel's valence edge is 0.82 eV below one group's measured value, and the barrier for holes is 0.71 eV above one group's measured value. This design may miss by another amount.", "quench_ps": 13.8, "partly_crystallised": false, "strongest_bragg_peak_of_the_cations": 0.265, "barriers_ev": {"electrons": 0.94, "holes": 2.912}, "r2scan_gap_at_one_k_point_ev": 2.551, "largest_force_left_ev_angstrom": 0.089, "structure_from_learned_potential": {"lattice_angstrom": [[9.228, 5.328, 0.0], [-9.228, 5.328, 0.0], [0.0, 0.0, 44.729]], "sites_fractional": [["Si", 0.9939, 0.4993, 0.6114], ["Si", 0.1595, 0.8287, 0.6119], ["Si", 0.9952, 0.9979, 0.6129], ["Si", 0.1645, 0.3346, 0.6141], ["Si", 0.3267, 0.6619, 0.6122], ["Si", 0.3329, 0.1657, 0.6131], ["Si", 0.4995, 0.5019, 0.6119], ["Si", 0.6661, 0.834, 0.6119], ["Si", 0.4908, 0.9894, 0.6143], ["Si", 0.6647, 0.3351, 0.6138], ["Si", 0.8304, 0.666, 0.612], ["Si", 0.8326, 0.1666, 0.6126], ["C", 0.163, 0.6643, 0.598], ["C", 0.3289, 0.9968, 0.5991], ["C", 0.1636, 0.1668, 0.6002], ["C", 0.3301, 0.4972, 0.5988], ["C", 0.4964, 0.8276, 0.5987], ["C", 0.4987, 0.334, 0.5989], ["C", 0.6659, 0.6673, 0.5983], ["C", 0.8312, 0.0007, 0.5983], ["C", 0.6618, 0.1636, 0.6008], ["C", 0.83, 0.5002, 0.598], ["C", 0.9959, 0.8331, 0.5982], ["C", 0.9984, 0.3338, 0.599], ["Si", 0.1663, 0.6665, 0.556], ["Si", 0.3327, 0.9995, 0.5568], ["Si", 0.166, 0.1669, 0.5571], ["Si", 0.3325, 0.4992, 0.5564], ["Si", 0.4993, 0.8323, 0.5565], ["Si", 0.5, 0.3335, 0.5567], ["Si", 0.6666, 0.6667, 0.5561], ["Si", 0.833, 0.0002, 0.5562], ["Si", 0.6654, 0.1659, 0.5574], ["Si", 0.8327, 0.5001, 0.5561], ["Si", 0.9993, 0.8334, 0.5562], ["Si", 1.0, 0.3334, 0.5564], ["C", 0.1667, 0.5, 0.5424], ["C", 0.3333, 0.8333, 0.5424], ["C", 0.1667, 1.0, 0.5424], ["C", 0.3333, 0.3333, 0.5424], ["C", 0.5, 0.6667, 0.5424], ["C", 0.5, 0.1667, 0.5424], ["C", 0.6667, 0.5, 0.5424], ["C", 0.8333, 0.8333, 0.5424], ["C", 0.6667, 1.0, 0.5424], ["C", 0.8333, 0.3333, 0.5424], ["C", 0.0, 0.6667, 0.5424], ["C", 0.0, 0.1667, 0.5424], ["Si", 0.1667, 0.5, 0.5001], ["Si", 0.3333, 0.8333, 0.5001], ["Si", 0.1667, 1.0, 0.5001], ["Si", 0.3333, 0.3333, 0.5001], ["Si", 0.5, 0.6667, 0.5001], ["Si", 0.5, 0.1667, 0.5001], ["Si", 0.6667, 0.5, 0.5001], ["Si", 0.8333, 0.8333, 0.5001], ["Si", 0.6667, 1.0, 0.5001], ["Si", 0.8333, 0.3333, 0.5001], ["Si", 0.0, 0.6667, 0.5001], ["Si", 0.0, 0.1667, 0.5001], ["C", 0.1667, 0.6667, 0.486], ["C", 0.3333, 0.0, 0.486], ["C", 0.1667, 0.1667, 0.486], ["C", 0.3333, 0.5, 0.486], ["C", 0.5, 0.8333, 0.486], ["C", 0.5, 0.3333, 0.486], ["C", 0.6667, 0.6667, 0.486], ["C", 0.8333, 0.0, 0.486], ["C", 0.6667, 0.1667, 0.486], ["C", 0.8333, 0.5, 0.486], ["C", 0.0, 0.8333, 0.486], ["C", 0.0, 0.3333, 0.486], ["Si", 0.1667, 0.6667, 0.4438], ["Si", 0.3333, 0.0, 0.4438], ["Si", 0.1667, 0.1667, 0.4438], ["Si", 0.3333, 0.5, 0.4438], ["Si", 0.5, 0.8333, 0.4438], ["Si", 0.5, 0.3333, 0.4438], ["Si", 0.6667, 0.6667, 0.4438], ["Si", 0.8333, 0.0, 0.4438], ["Si", 0.6667, 0.1667, 0.4438], ["Si", 0.8333, 0.5, 0.4438], ["Si", 0.0, 0.8333, 0.4438], ["Si", 0.0, 0.3333, 0.4438], ["C", 1.0, 0.5, 0.4298], ["C", 0.1667, 0.8333, 0.4298], ["C", 0.0, 0.0, 0.4298], ["C", 0.1667, 0.3333, 0.4298], ["C", 0.3333, 0.6667, 0.4298], ["C", 0.3333, 0.1667, 0.4298], ["C", 0.5, 0.5, 0.4298], ["C", 0.6667, 0.8333, 0.4298], ["C", 0.5, 1.0, 0.4298], ["C", 0.6667, 0.3333, 0.4298], ["C", 0.8333, 0.6667, 0.4298], ["C", 0.8333, 0.1667, 0.4298], ["Si", 1.0, 0.5, 0.3875], ["Si", 0.1667, 0.8333, 0.3875], ["Si", 0.0, 0.0, 0.3875], ["Si", 0.1667, 0.3333, 0.3875], ["Si", 0.3333, 0.6667, 0.3875], ["Si", 0.3333, 0.1667, 0.3875], ["Si", 0.5, 0.5, 0.3875], ["Si", 0.6667, 0.8333, 0.3875], ["Si", 0.5, 1.0, 0.3875], ["Si", 0.6667, 0.3333, 0.3875], ["Si", 0.8333, 0.6667, 0.3875], ["Si", 0.8333, 0.1667, 0.3875], ["C", 0.1667, 0.6667, 0.3734], ["C", 0.3333, 0.0, 0.3734], ["C", 0.1667, 0.1667, 0.3734], ["C", 0.3333, 0.5, 0.3734], ["C", 0.5, 0.8333, 0.3734], ["C", 0.5, 0.3333, 0.3734], ["C", 0.6667, 0.6667, 0.3734], ["C", 0.8333, 0.0, 0.3734], ["C", 0.6667, 0.1667, 0.3734], ["C", 0.8333, 0.5, 0.3734], ["C", 0.0, 0.8333, 0.3734], ["C", 0.0, 0.3333, 0.3734], ["H", 0.1667, 0.6667, 0.3495], ["H", 0.3333, 0.0, 0.3495], ["H", 0.1667, 0.1667, 0.3495], ["H", 0.3333, 0.5, 0.3495], ["H", 0.5, 0.8333, 0.3495], ["H", 0.5, 0.3333, 0.3495], ["H", 0.6667, 0.6667, 0.3495], ["H", 0.8333, 0.0, 0.3495], ["H", 0.6667, 0.1667, 0.3495], ["H", 0.8333, 0.5, 0.3495], ["H", 0.0, 0.8333, 0.3495], ["H", 0.0, 0.3333, 0.3495], ["Si", 0.0029, 0.5053, 0.0001], ["Si", 0.1733, 0.8398, 0.001], ["Si", 0.0079, 0.0088, 0.0021], ["Si", 0.1712, 0.3426, 0.9999], ["Si", 0.3392, 0.6722, 0.9997], ["Si", 0.3373, 0.1754, 0.9981], ["Si", 0.5074, 0.5102, 0.9983], ["Si", 0.6762, 0.8419, 0.0004], ["Si", 0.506, 0.0045, 0.999], ["Si", 0.6698, 0.3351, 0.9977], ["Si", 0.8391, 0.6744, 0.001], ["Si", 0.8389, 0.1769, 0.9991], ["C", 0.1713, 0.6708, 0.0141], ["C", 0.3395, 0.0081, 0.013], ["C", 0.1725, 0.1747, 0.0141], ["C", 0.3401, 0.5061, 0.0138], ["C", 0.5066, 0.8386, 0.0137], ["C", 0.5052, 0.3404, 0.0118], ["C", 0.6726, 0.6732, 0.014], ["C", 0.8399, 0.0092, 0.0139], ["C", 0.6702, 0.1716, 0.0137], ["C", 0.8346, 0.5043, 0.0133], ["C", 0.0047, 0.8392, 0.0151], ["C", 0.0039, 0.3404, 0.0142], ["Si", 0.1675, 0.6669, 0.0562], ["Si", 0.3348, 0.0019, 0.0558], ["Si", 0.168, 0.1681, 0.0563], ["Si", 0.3346, 0.5009, 0.056], ["Si", 0.5011, 0.8342, 0.056], ["Si", 0.5009, 0.3345, 0.0553], ["Si", 0.6672, 0.6673, 0.0563], ["Si", 0.8342, 0.0018, 0.0564], ["Si", 0.6672, 0.1676, 0.0558], ["Si", 0.833, 0.5003, 0.056], ["Si", 0.0005, 0.8339, 0.0569], ["Si", 0.0005, 0.3346, 0.0562], ["C", 0.1667, 0.5, 0.0702], ["C", 0.3333, 0.8333, 0.0702], ["C", 0.1667, 1.0, 0.0702], ["C", 0.3333, 0.3333, 0.0702], ["C", 0.5, 0.6667, 0.0702], ["C", 0.5, 0.1667, 0.0702], ["C", 0.6667, 0.5, 0.0702], ["C", 0.8333, 0.8333, 0.0702], ["C", 0.6667, 1.0, 0.0702], ["C", 0.8333, 0.3333, 0.0702], ["C", 0.0, 0.6667, 0.0702], ["C", 0.0, 0.1667, 0.0702], ["Si", 0.1667, 0.5, 0.1126], ["Si", 0.3333, 0.8333, 0.1126], ["Si", 0.1667, 1.0, 0.1126], ["Si", 0.3333, 0.3333, 0.1126], ["Si", 0.5, 0.6667, 0.1126], ["Si", 0.5, 0.1667, 0.1126], ["Si", 0.6667, 0.5, 0.1126], ["Si", 0.8333, 0.8333, 0.1126], ["Si", 0.6667, 1.0, 0.1126], ["Si", 0.8333, 0.3333, 0.1126], ["Si", 0.0, 0.6667, 0.1126], ["Si", 0.0, 0.1667, 0.1126], ["C", 0.1667, 0.6667, 0.1267], ["C", 0.3333, 0.0, 0.1267], ["C", 0.1667, 0.1667, 0.1267], ["C", 0.3333, 0.5, 0.1267], ["C", 0.5, 0.8333, 0.1267], ["C", 0.5, 0.3333, 0.1267], ["C", 0.6667, 0.6667, 0.1267], ["C", 0.8333, 0.0, 0.1267], ["C", 0.6667, 0.1667, 0.1267], ["C", 0.8333, 0.5, 0.1267], ["C", 0.0, 0.8333, 0.1267], ["C", 0.0, 0.3333, 0.1267], ["Si", 0.1667, 0.6667, 0.1689], ["Si", 0.3333, 0.0, 0.1689], ["Si", 0.1667, 0.1667, 0.1689], ["Si", 0.3333, 0.5, 0.1689], ["Si", 0.5, 0.8333, 0.1689], ["Si", 0.5, 0.3333, 0.1689], ["Si", 0.6667, 0.6667, 0.1689], ["Si", 0.8333, 0.0, 0.1689], ["Si", 0.6667, 0.1667, 0.1689], ["Si", 0.8333, 0.5, 0.1689], ["Si", 0.0, 0.8333, 0.1689], ["Si", 0.0, 0.3333, 0.1689], ["C", 1.0, 0.5, 0.1828], ["C", 0.1667, 0.8333, 0.1828], ["C", 0.0, 0.0, 0.1828], ["C", 0.1667, 0.3333, 0.1828], ["C", 0.3333, 0.6667, 0.1828], ["C", 0.3333, 0.1667, 0.1828], ["C", 0.5, 0.5, 0.1828], ["C", 0.6667, 0.8333, 0.1828], ["C", 0.5, 1.0, 0.1828], ["C", 0.6667, 0.3333, 0.1828], ["C", 0.8333, 0.6667, 0.1828], ["C", 0.8333, 0.1667, 0.1828], ["Si", 1.0, 0.5, 0.2252], ["Si", 0.1667, 0.8333, 0.2252], ["Si", 0.0, 0.0, 0.2252], ["Si", 0.1667, 0.3333, 0.2252], ["Si", 0.3333, 0.6667, 0.2252], ["Si", 0.3333, 0.1667, 0.2252], ["Si", 0.5, 0.5, 0.2252], ["Si", 0.6667, 0.8333, 0.2252], ["Si", 0.5, 1.0, 0.2252], ["Si", 0.6667, 0.3333, 0.2252], ["Si", 0.8333, 0.6667, 0.2252], ["Si", 0.8333, 0.1667, 0.2252], ["C", 0.1667, 0.6667, 0.2393], ["C", 0.3333, 0.0, 0.2393], ["C", 0.1667, 0.1667, 0.2393], ["C", 0.3333, 0.5, 0.2393], ["C", 0.5, 0.8333, 0.2393], ["C", 0.5, 0.3333, 0.2393], ["C", 0.6667, 0.6667, 0.2393], ["C", 0.8333, 0.0, 0.2393], ["C", 0.6667, 0.1667, 0.2393], ["C", 0.8333, 0.5, 0.2393], ["C", 0.0, 0.8333, 0.2393], ["C", 0.0, 0.3333, 0.2393], ["H", 0.1667, 0.6667, 0.2632], ["H", 0.3333, 0.0, 0.2632], ["H", 0.1667, 0.1667, 0.2632], ["H", 0.3333, 0.5, 0.2632], ["H", 0.5, 0.8333, 0.2632], ["H", 0.5, 0.3333, 0.2632], ["H", 0.6667, 0.6667, 0.2632], ["H", 0.8333, 0.0, 0.2632], ["H", 0.6667, 0.1667, 0.2632], ["H", 0.8333, 0.5, 0.2632], ["H", 0.0, 0.8333, 0.2632], ["H", 0.0, 0.3333, 0.2632], ["O", 0.3521, 0.2538, 0.8349], ["O", 0.0997, 0.9815, 0.8015], ["O", 0.6183, 0.7523, 0.7621], ["Al", 0.2935, 0.7327, 0.7606], ["Al", 0.7089, 0.934, 0.8274], ["Al", 0.3389, 0.0201, 0.8898], ["O", 0.2877, 0.7921, 0.6938], ["O", 0.8193, 0.2494, 0.8573], ["Al", 0.6555, 0.6823, 0.6743], ["O", 0.9852, 0.498, 0.649], ["O", 0.1378, 0.2708, 0.7915], ["O", 0.5538, 0.7965, 0.917], ["Al", 0.166, 0.8247, 0.7159], ["Al", 0.6368, 0.1402, 0.8717], ["O", 0.2895, 0.5666, 0.7695], ["O", 0.349, 0.6745, 0.9635], ["O", 0.4673, 0.9507, 0.6491], ["Al", 0.4899, 0.2356, 0.8195], ["Pr", 0.5604, 0.401, 0.9151], ["O", 0.3265, 0.1846, 0.9615], ["O", 0.4134, 0.1123, 0.7871], ["O", 0.6495, 0.9636, 0.8628], ["O", 0.7072, 0.1275, 0.9117], ["O", 0.9249, 0.7656, 0.8608], ["Al", 0.8008, 0.4954, 0.6744], ["O", 0.8193, 0.3562, 0.6994], ["O", 0.1321, 0.2048, 0.9138], ["Al", 0.4675, 0.5742, 0.7723], ["Al", 0.8217, 0.467, 0.7907], ["Al", 0.2318, 0.9828, 0.779], ["O", 0.5035, 0.5281, 0.6486], ["O", 0.9781, 0.9796, 0.6497], ["O", 0.849, 0.6329, 0.8073], ["Al", 0.8013, 0.2946, 0.9374], ["O", 0.1694, 0.3478, 0.9643], ["O", 0.8424, 0.1931, 0.9631], ["Al", 0.3475, 0.4927, 0.6728], ["Al", 0.1482, 0.6495, 0.6703], ["Al", 0.0427, 0.8499, 0.8921], ["O", 0.8483, 0.5083, 0.7521], ["O", 0.6741, 0.3289, 0.9608], ["O", 0.8196, 0.8364, 0.6944], ["Al", 0.9679, 0.5082, 0.8966], ["Al", 0.8534, 0.8548, 0.9467], ["Al", 0.5083, 0.6073, 0.8425], ["O", 0.1421, 0.9089, 0.7469], ["O", 0.2017, 0.908, 0.8649], ["O", 0.3432, 0.1705, 0.6486], ["O", 0.5036, 0.213, 0.708], ["O", 0.6123, 0.5447, 0.8623], ["O", 0.6772, 0.5384, 0.6974], ["O", 0.6803, 0.8401, 0.6491], ["O", 0.9118, 0.8937, 0.9101], ["Al", 0.4666, 0.8406, 0.6801], ["Al", 0.1736, 0.3792, 0.9261], ["O", 0.6421, 0.0008, 0.6914], ["O", 0.8948, 0.0487, 0.8266], ["Al", 0.2564, 0.3351, 0.8244], ["O", 0.8586, 0.1697, 0.6494], ["O", 0.1972, 0.9936, 0.9143], ["O", 0.5104, 0.0906, 0.8382], ["O", 0.9392, 0.1602, 0.6993], ["Al", 0.5631, 0.9667, 0.9295], ["Al", 0.9815, 0.3805, 0.8406], ["O", 0.4149, 0.5049, 0.8106], ["Al", 0.7698, 0.6644, 0.8405], ["Al", 0.0015, 0.8462, 0.6717], ["Al", 0.52, 0.3947, 0.7165], ["Al", 0.6248, 0.9261, 0.7585], ["O", 0.6805, 0.3591, 0.6495], ["O", 0.1305, 0.663, 0.7418], ["O", 0.6105, 0.9592, 0.798], ["O", 0.1017, 0.4893, 0.6951], ["O", 0.1608, 0.8304, 0.965], ["O", 0.7153, 0.1136, 0.7423], ["Al", 0.4551, 0.6357, 0.9403], ["Al", 0.9809, 0.4917, 0.727], ["O", 0.675, 0.7545, 0.8272], ["Pr", 0.9303, 0.1241, 0.883], ["O", 0.8597, 0.6971, 0.9624], ["O", 0.1231, 0.7939, 0.6477], ["O", 0.5114, 0.0, 0.9629], ["O", 0.0112, 0.0041, 0.9643], ["Al", 0.6559, 0.1685, 0.7085], ["O", 0.4505, 0.869, 0.7458], ["O", 0.6639, 0.3472, 0.8074], ["O", 0.1173, 0.3335, 0.847], ["O", 0.7004, 0.8449, 0.9638], ["O", 0.988, 0.4448, 0.8023], ["O", 0.1672, 0.3546, 0.6521], ["O", 0.8996, 0.0312, 0.7621], ["O", 0.5244, 0.5357, 0.9613], ["Al", 0.017, 0.6806, 0.9494], ["O", 0.8246, 0.6657, 0.65], ["O", 0.0289, 0.6881, 0.9107], ["O", 0.5031, 0.1919, 0.8894], ["O", 0.0203, 0.5392, 0.8595], ["O", 0.4856, 0.6734, 0.6898], ["Al", 0.3241, 0.1552, 0.6864], ["O", 0.0163, 0.3831, 0.9123], ["Al", 0.8122, 0.0011, 0.6755], ["Al", 0.1111, 0.414, 0.7781], ["Al", 0.1684, 0.1017, 0.9395], ["Pr", 0.8146, 0.7169, 0.7442], ["O", 0.3009, 0.6418, 0.6493], ["Al", 0.9012, 0.1625, 0.7378], ["Pr", 0.0913, 0.7428, 0.8298], ["O", 0.5255, 0.4757, 0.7507], ["O", 0.4315, 0.9252, 0.8989], ["O", 0.4092, 0.6808, 0.8564], ["O", 0.2893, 0.8415, 0.7934], ["O", 0.99, 0.6852, 0.6958], ["O", 0.3563, 0.3448, 0.6959], ["Al", 0.4934, 0.8172, 0.8811], ["Al", 0.0056, 0.0744, 0.7955], ["O", 0.1705, 0.9764, 0.6924], ["Al", 0.9932, 0.3213, 0.6745], ["Al", 0.4678, 0.9933, 0.804], ["O", 0.7894, 0.4177, 0.91], ["O", 0.3544, 0.4958, 0.915], ["O", 0.9892, 0.5146, 0.9633], ["O", 0.0012, 0.3493, 0.7468]]}, "structure_after_r2scan": {"lattice_angstrom": [[9.228, 5.328, 0.0], [-9.228, 5.328, 0.0], [0.0, 0.0, 44.729]], "sites_fractional": [["Si", 0.9918, 0.4981, 0.6116], ["Si", 0.1588, 0.8268, 0.6122], ["Si", 0.9943, 0.9948, 0.6132], ["Si", 0.1649, 0.332, 0.6138], ["Si", 0.3257, 0.6602, 0.6122], ["Si", 0.3315, 0.1623, 0.6134], ["Si", 0.4988, 0.4984, 0.6116], ["Si", 0.6646, 0.8308, 0.6118], ["Si", 0.4898, 0.9871, 0.6146], ["Si", 0.6638, 0.3323, 0.614], ["Si", 0.8287, 0.6633, 0.612], ["Si", 0.8324, 0.164, 0.6131], ["C", 0.1619, 0.6625, 0.5981], ["C", 0.3283, 0.9947, 0.5991], ["C", 0.1627, 0.164, 0.6003], ["C", 0.3298, 0.4957, 0.5988], ["C", 0.4957, 0.8259, 0.5987], ["C", 0.4973, 0.3306, 0.599], ["C", 0.6646, 0.6648, 0.5981], ["C", 0.8305, 0.9983, 0.5986], ["C", 0.6617, 0.1613, 0.6012], ["C", 0.8283, 0.4978, 0.5979], ["C", 0.9951, 0.8307, 0.5983], ["C", 0.9981, 0.3325, 0.5995], ["Si", 0.166, 0.6662, 0.5561], ["Si", 0.3325, 0.999, 0.5569], ["Si", 0.1658, 0.1662, 0.5571], ["Si", 0.3325, 0.4989, 0.5564], ["Si", 0.4991, 0.8319, 0.5565], ["Si", 0.4997, 0.3327, 0.5567], ["Si", 0.6665, 0.6663, 0.5561], ["Si", 0.8329, 0.9998, 0.5564], ["Si", 0.6653, 0.1654, 0.5575], ["Si", 0.8324, 0.4998, 0.5561], ["Si", 0.9991, 0.833, 0.5563], ["Si", 0.9999, 0.3332, 0.5567], ["C", 0.1667, 0.5, 0.5424], ["C", 0.3333, 0.8333, 0.5424], ["C", 0.1667, 1.0, 0.5424], ["C", 0.3333, 0.3333, 0.5424], ["C", 0.5, 0.6667, 0.5424], ["C", 0.5, 0.1667, 0.5424], ["C", 0.6667, 0.5, 0.5424], ["C", 0.8333, 0.8333, 0.5424], ["C", 0.6667, 1.0, 0.5424], ["C", 0.8333, 0.3333, 0.5424], ["C", 0.0, 0.6667, 0.5424], ["C", 0.0, 0.1667, 0.5424], ["Si", 0.1667, 0.5, 0.5001], ["Si", 0.3333, 0.8333, 0.5001], ["Si", 0.1667, 1.0, 0.5001], ["Si", 0.3333, 0.3333, 0.5001], ["Si", 0.5, 0.6667, 0.5001], ["Si", 0.5, 0.1667, 0.5001], ["Si", 0.6667, 0.5, 0.5001], ["Si", 0.8333, 0.8333, 0.5001], ["Si", 0.6667, 1.0, 0.5001], ["Si", 0.8333, 0.3333, 0.5001], ["Si", 0.0, 0.6667, 0.5001], ["Si", 0.0, 0.1667, 0.5001], ["C", 0.1667, 0.6667, 0.486], ["C", 0.3333, 0.0, 0.486], ["C", 0.1667, 0.1667, 0.486], ["C", 0.3333, 0.5, 0.486], ["C", 0.5, 0.8333, 0.486], ["C", 0.5, 0.3333, 0.486], ["C", 0.6667, 0.6667, 0.486], ["C", 0.8333, 0.0, 0.486], ["C", 0.6667, 0.1667, 0.486], ["C", 0.8333, 0.5, 0.486], ["C", 0.0, 0.8333, 0.486], ["C", 0.0, 0.3333, 0.486], ["Si", 0.1667, 0.6667, 0.4438], ["Si", 0.3333, 0.0, 0.4438], ["Si", 0.1667, 0.1667, 0.4438], ["Si", 0.3333, 0.5, 0.4438], ["Si", 0.5, 0.8333, 0.4438], ["Si", 0.5, 0.3333, 0.4438], ["Si", 0.6667, 0.6667, 0.4438], ["Si", 0.8333, 0.0, 0.4438], ["Si", 0.6667, 0.1667, 0.4438], ["Si", 0.8333, 0.5, 0.4438], ["Si", 0.0, 0.8333, 0.4438], ["Si", 0.0, 0.3333, 0.4438], ["C", 1.0, 0.5, 0.4298], ["C", 0.1667, 0.8333, 0.4298], ["C", 0.0, 0.0, 0.4298], ["C", 0.1667, 0.3333, 0.4298], ["C", 0.3333, 0.6667, 0.4298], ["C", 0.3333, 0.1667, 0.4298], ["C", 0.5, 0.5, 0.4298], ["C", 0.6667, 0.8333, 0.4298], ["C", 0.5, 1.0, 0.4298], ["C", 0.6667, 0.3333, 0.4298], ["C", 0.8333, 0.6667, 0.4298], ["C", 0.8333, 0.1667, 0.4298], ["Si", 1.0, 0.5, 0.3875], ["Si", 0.1667, 0.8333, 0.3875], ["Si", 0.0, 0.0, 0.3875], ["Si", 0.1667, 0.3333, 0.3875], ["Si", 0.3333, 0.6667, 0.3875], ["Si", 0.3333, 0.1667, 0.3875], ["Si", 0.5, 0.5, 0.3875], ["Si", 0.6667, 0.8333, 0.3875], ["Si", 0.5, 1.0, 0.3875], ["Si", 0.6667, 0.3333, 0.3875], ["Si", 0.8333, 0.6667, 0.3875], ["Si", 0.8333, 0.1667, 0.3875], ["C", 0.1667, 0.6667, 0.3734], ["C", 0.3333, 0.0, 0.3734], ["C", 0.1667, 0.1667, 0.3734], ["C", 0.3333, 0.5, 0.3734], ["C", 0.5, 0.8333, 0.3734], ["C", 0.5, 0.3333, 0.3734], ["C", 0.6667, 0.6667, 0.3734], ["C", 0.8333, 0.0, 0.3734], ["C", 0.6667, 0.1667, 0.3734], ["C", 0.8333, 0.5, 0.3734], ["C", 0.0, 0.8333, 0.3734], ["C", 0.0, 0.3333, 0.3734], ["H", 0.1667, 0.6667, 0.3495], ["H", 0.3333, 0.0, 0.3495], ["H", 0.1667, 0.1667, 0.3495], ["H", 0.3333, 0.5, 0.3495], ["H", 0.5, 0.8333, 0.3495], ["H", 0.5, 0.3333, 0.3495], ["H", 0.6667, 0.6667, 0.3495], ["H", 0.8333, 0.0, 0.3495], ["H", 0.6667, 0.1667, 0.3495], ["H", 0.8333, 0.5, 0.3495], ["H", 0.0, 0.8333, 0.3495], ["H", 0.0, 0.3333, 0.3495], ["Si", 0.0022, 0.5024, 0.0004], ["Si", 0.1715, 0.8365, 0.001], ["Si", 0.0056, 0.0048, 0.0022], ["Si", 0.1687, 0.3384, 1.0], ["Si", 0.3375, 0.6689, 0.9998], ["Si", 0.3355, 0.1717, 0.9979], ["Si", 0.505, 0.5059, 0.9985], ["Si", 0.6742, 0.8395, 0.0005], ["Si", 0.5043, 0.001, 0.999], ["Si", 0.6684, 0.3312, 0.9979], ["Si", 0.8371, 0.6709, 0.0013], ["Si", 0.8372, 0.1728, 0.9994], ["C", 0.1706, 0.6687, 0.0142], ["C", 0.3381, 0.0054, 0.0127], ["C", 0.171, 0.1713, 0.0139], ["C", 0.3379, 0.5025, 0.0138], ["C", 0.5048, 0.8358, 0.0137], ["C", 0.5036, 0.337, 0.0116], ["C", 0.6704, 0.67, 0.0138], ["C", 0.8387, 0.0061, 0.0141], ["C", 0.6686, 0.1681, 0.0138], ["C", 0.8332, 0.5012, 0.0134], ["C", 0.0032, 0.8364, 0.0152], ["C", 0.0026, 0.3374, 0.0143], ["Si", 0.1675, 0.6665, 0.0562], ["Si", 0.3345, 0.0014, 0.0556], ["Si", 0.1677, 0.1675, 0.0562], ["Si", 0.3342, 0.5003, 0.0559], ["Si", 0.5009, 0.8337, 0.056], ["Si", 0.5005, 0.3337, 0.0552], ["Si", 0.6669, 0.6668, 0.0562], ["Si", 0.834, 0.0014, 0.0563], ["Si", 0.6668, 0.1669, 0.0558], ["Si", 0.8326, 0.4997, 0.056], ["Si", 0.0003, 0.8335, 0.0569], ["Si", 0.0003, 0.3341, 0.0562], ["C", 0.1667, 0.5, 0.0702], ["C", 0.3333, 0.8333, 0.0702], ["C", 0.1667, 1.0, 0.0702], ["C", 0.3333, 0.3333, 0.0702], ["C", 0.5, 0.6667, 0.0702], ["C", 0.5, 0.1667, 0.0702], ["C", 0.6667, 0.5, 0.0702], ["C", 0.8333, 0.8333, 0.0702], ["C", 0.6667, 1.0, 0.0702], ["C", 0.8333, 0.3333, 0.0702], ["C", 0.0, 0.6667, 0.0702], ["C", 0.0, 0.1667, 0.0702], ["Si", 0.1667, 0.5, 0.1126], ["Si", 0.3333, 0.8333, 0.1126], ["Si", 0.1667, 1.0, 0.1126], ["Si", 0.3333, 0.3333, 0.1126], ["Si", 0.5, 0.6667, 0.1126], ["Si", 0.5, 0.1667, 0.1126], ["Si", 0.6667, 0.5, 0.1126], ["Si", 0.8333, 0.8333, 0.1126], ["Si", 0.6667, 1.0, 0.1126], ["Si", 0.8333, 0.3333, 0.1126], ["Si", 0.0, 0.6667, 0.1126], ["Si", 0.0, 0.1667, 0.1126], ["C", 0.1667, 0.6667, 0.1267], ["C", 0.3333, 0.0, 0.1267], ["C", 0.1667, 0.1667, 0.1267], ["C", 0.3333, 0.5, 0.1267], ["C", 0.5, 0.8333, 0.1267], ["C", 0.5, 0.3333, 0.1267], ["C", 0.6667, 0.6667, 0.1267], ["C", 0.8333, 0.0, 0.1267], ["C", 0.6667, 0.1667, 0.1267], ["C", 0.8333, 0.5, 0.1267], ["C", 0.0, 0.8333, 0.1267], ["C", 0.0, 0.3333, 0.1267], ["Si", 0.1667, 0.6667, 0.1689], ["Si", 0.3333, 0.0, 0.1689], ["Si", 0.1667, 0.1667, 0.1689], ["Si", 0.3333, 0.5, 0.1689], ["Si", 0.5, 0.8333, 0.1689], ["Si", 0.5, 0.3333, 0.1689], ["Si", 0.6667, 0.6667, 0.1689], ["Si", 0.8333, 0.0, 0.1689], ["Si", 0.6667, 0.1667, 0.1689], ["Si", 0.8333, 0.5, 0.1689], ["Si", 0.0, 0.8333, 0.1689], ["Si", 0.0, 0.3333, 0.1689], ["C", 1.0, 0.5, 0.1828], ["C", 0.1667, 0.8333, 0.1828], ["C", 0.0, 0.0, 0.1828], ["C", 0.1667, 0.3333, 0.1828], ["C", 0.3333, 0.6667, 0.1828], ["C", 0.3333, 0.1667, 0.1828], ["C", 0.5, 0.5, 0.1828], ["C", 0.6667, 0.8333, 0.1828], ["C", 0.5, 1.0, 0.1828], ["C", 0.6667, 0.3333, 0.1828], ["C", 0.8333, 0.6667, 0.1828], ["C", 0.8333, 0.1667, 0.1828], ["Si", 1.0, 0.5, 0.2252], ["Si", 0.1667, 0.8333, 0.2252], ["Si", 0.0, 0.0, 0.2252], ["Si", 0.1667, 0.3333, 0.2252], ["Si", 0.3333, 0.6667, 0.2252], ["Si", 0.3333, 0.1667, 0.2252], ["Si", 0.5, 0.5, 0.2252], ["Si", 0.6667, 0.8333, 0.2252], ["Si", 0.5, 1.0, 0.2252], ["Si", 0.6667, 0.3333, 0.2252], ["Si", 0.8333, 0.6667, 0.2252], ["Si", 0.8333, 0.1667, 0.2252], ["C", 0.1667, 0.6667, 0.2393], ["C", 0.3333, 0.0, 0.2393], ["C", 0.1667, 0.1667, 0.2393], ["C", 0.3333, 0.5, 0.2393], ["C", 0.5, 0.8333, 0.2393], ["C", 0.5, 0.3333, 0.2393], ["C", 0.6667, 0.6667, 0.2393], ["C", 0.8333, 0.0, 0.2393], ["C", 0.6667, 0.1667, 0.2393], ["C", 0.8333, 0.5, 0.2393], ["C", 0.0, 0.8333, 0.2393], ["C", 0.0, 0.3333, 0.2393], ["H", 0.1667, 0.6667, 0.2632], ["H", 0.3333, 0.0, 0.2632], ["H", 0.1667, 0.1667, 0.2632], ["H", 0.3333, 0.5, 0.2632], ["H", 0.5, 0.8333, 0.2632], ["H", 0.5, 0.3333, 0.2632], ["H", 0.6667, 0.6667, 0.2632], ["H", 0.8333, 0.0, 0.2632], ["H", 0.6667, 0.1667, 0.2632], ["H", 0.8333, 0.5, 0.2632], ["H", 0.0, 0.8333, 0.2632], ["H", 0.0, 0.3333, 0.2632], ["O", 0.3371, 0.2272, 0.8348], ["O", 0.083, 0.9537, 0.8023], ["O", 0.6094, 0.7332, 0.7623], ["Al", 0.2813, 0.7086, 0.7612], ["Al", 0.6963, 0.9105, 0.8282], ["Al", 0.3283, 0.9973, 0.8904], ["O", 0.2827, 0.7795, 0.6943], ["O", 0.8065, 0.2287, 0.8571], ["Al", 0.6567, 0.6722, 0.6734], ["O", 0.9797, 0.5018, 0.6489], ["O", 0.1245, 0.2469, 0.7921], ["O", 0.546, 0.7764, 0.9173], ["Al", 0.1559, 0.8056, 0.7164], ["Al", 0.6243, 0.1178, 0.8711], ["O", 0.2797, 0.544, 0.77], ["O", 0.3466, 0.6684, 0.9636], ["O", 0.4642, 0.9458, 0.6493], ["Al", 0.4741, 0.2084, 0.8189], ["Pr", 0.5486, 0.3741, 0.9174], ["O", 0.3237, 0.1783, 0.9608], ["O", 0.3937, 0.0838, 0.7866], ["O", 0.6368, 0.9417, 0.8632], ["O", 0.6998, 0.1066, 0.9116], ["O", 0.9119, 0.7463, 0.8615], ["Al", 0.8051, 0.4876, 0.6742], ["O", 0.809, 0.3435, 0.7008], ["O", 0.1187, 0.1891, 0.9139], ["Al", 0.46, 0.5542, 0.7729], ["Al", 0.8082, 0.4447, 0.7911], ["Al", 0.2117, 0.9536, 0.7791], ["O", 0.504, 0.5194, 0.6483], ["O", 0.9759, 0.9737, 0.6501], ["O", 0.835, 0.6061, 0.8093], ["Al", 0.7938, 0.2766, 0.9367], ["O", 0.165, 0.339, 0.9643], ["O", 0.8387, 0.1841, 0.9634], ["Al", 0.3522, 0.4808, 0.6731], ["Al", 0.1438, 0.6391, 0.6702], ["Al", 0.0321, 0.8341, 0.8922], ["O", 0.8435, 0.4942, 0.7529], ["O", 0.6702, 0.3199, 0.9609], ["O", 0.817, 0.8259, 0.6944], ["Al", 0.955, 0.4933, 0.8972], ["Al", 0.8483, 0.8483, 0.9469], ["Al", 0.4949, 0.5835, 0.8434], ["O", 0.1115, 0.8731, 0.7479], ["O", 0.1894, 0.8839, 0.8659], ["O", 0.3362, 0.1618, 0.6489], ["O", 0.4987, 0.1984, 0.708], ["O", 0.5986, 0.5216, 0.8634], ["O", 0.6763, 0.5286, 0.6976], ["O", 0.6777, 0.8325, 0.649], ["O", 0.9024, 0.8821, 0.9099], ["Al", 0.4601, 0.827, 0.6789], ["Al", 0.1588, 0.3625, 0.9263], ["O", 0.6373, 0.9867, 0.6912], ["O", 0.8827, 0.0239, 0.8279], ["Al", 0.2432, 0.3113, 0.8249], ["O", 0.8611, 0.1639, 0.65], ["O", 0.188, 0.9809, 0.9141], ["O", 0.4965, 0.0648, 0.8373], ["O", 0.9372, 0.1428, 0.7001], ["Al", 0.5562, 0.9463, 0.9304], ["Al", 0.9702, 0.3609, 0.8413], ["O", 0.4031, 0.4815, 0.811], ["Al", 0.7561, 0.6412, 0.8418], ["Al", 0.9998, 0.8392, 0.6717], ["Al", 0.5202, 0.3819, 0.7164], ["Al", 0.6161, 0.9071, 0.7592], ["O", 0.679, 0.3547, 0.6496], ["O", 0.1233, 0.6409, 0.7408], ["O", 0.601, 0.9382, 0.7986], ["O", 0.0913, 0.4717, 0.6945], ["O", 0.1569, 0.8258, 0.965], ["O", 0.707, 0.0942, 0.7424], ["Al", 0.4413, 0.6165, 0.9401], ["Al", 0.9701, 0.4691, 0.7274], ["O", 0.6615, 0.7306, 0.828], ["Pr", 0.9168, 0.1046, 0.883], ["O", 0.8566, 0.6924, 0.9627], ["O", 0.1225, 0.7924, 0.648], ["O", 0.5087, 0.9936, 0.9629], ["O", 0.0074, 0.9967, 0.9644], ["Al", 0.6507, 0.154, 0.7085], ["O", 0.4391, 0.8539, 0.7489], ["O", 0.6473, 0.3205, 0.8062], ["O", 0.105, 0.3121, 0.8477], ["O", 0.6991, 0.8451, 0.9639], ["O", 0.9782, 0.4245, 0.8029], ["O", 0.1716, 0.3488, 0.6522], ["O", 0.8874, 0.0091, 0.7628], ["O", 0.5178, 0.525, 0.9612], ["Al", 0.0136, 0.6746, 0.9499], ["O", 0.8204, 0.6619, 0.65], ["O", 0.0163, 0.6728, 0.9112], ["O", 0.4929, 0.1685, 0.8892], ["O", 0.0092, 0.5198, 0.8601], ["O", 0.484, 0.6617, 0.6894], ["Al", 0.3216, 0.1425, 0.6867], ["O", 0.9978, 0.3638, 0.9133], ["Al", 0.8082, 0.9875, 0.6754], ["Al", 0.1003, 0.3921, 0.7788], ["Al", 0.1625, 0.0909, 0.9394], ["Pr", 0.8064, 0.7004, 0.7431], ["O", 0.3007, 0.6411, 0.6493], ["Al", 0.8925, 0.1416, 0.7384], ["Pr", 0.0751, 0.7204, 0.8302], ["O", 0.5225, 0.4599, 0.7508], ["O", 0.4203, 0.9025, 0.9], ["O", 0.3974, 0.6596, 0.8567], ["O", 0.2702, 0.8136, 0.794], ["O", 0.9845, 0.6739, 0.6952], ["O", 0.3559, 0.3338, 0.6961], ["Al", 0.4813, 0.795, 0.8818], ["Al", 0.992, 0.05, 0.7965], ["O", 0.1677, 0.9661, 0.694], ["Al", 0.0021, 0.3008, 0.6752], ["Al", 0.453, 0.967, 0.8028], ["O", 0.7756, 0.3982, 0.9095], ["O", 0.3377, 0.4801, 0.9148], ["O", 0.9906, 0.512, 0.9638], ["O", 0.992, 0.3287, 0.7472]]}, "definitions": "The barrier for holes is the channel's valence edge less the insulator's, and that for electrons is the insulator's conduction edge less the channel's. By our own rule, the glass's valence edge passes over one filled level for every 20 anions, which in oxides usually puts it 0.2 to 0.7 eV under the highest, and with nitrogen can put it further. Its conduction edge passes over up to as many empty levels that are spread over fewer than ten atoms.", "run_times": ["r²SCAN and HSE06 on the channel's crystal in our DFT code (8 atoms): 8 s on 16 vCPUs (Intel Xeon).", "melt, quench and vibrations of the glass with PET-MAD, 6 runs (120 atoms): 2,309 to 3,077 s each on 4 vCPUs (AMD EPYC).", "r²SCAN relaxation of the glass in our DFT code, 6 runs (120 atoms): 86 to 641 s each on 16 vCPUs (AMD EPYC, Intel Xeon).", "levels of the glass in our DFT code, once with HSE06 and twice with dielectric-dependent PBE0, 6 runs (120 atoms): 146 to 392 s each on 16 vCPUs (AMD EPYC, Intel Xeon).", "melt and quench of the insulator on the channel with PET-MAD, 10 runs (290 atoms): 682 to 1,990 s each on 16 vCPUs (AMD EPYC, Intel Xeon).", "r²SCAN relaxation of the stack in our DFT code, 10 runs (386 atoms): 260 to 548 s each on 16 vCPUs (Intel Xeon)."]}